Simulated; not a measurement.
{"formula": "Ca6Ni2Sn", "space_group": "Immm", "property": "plasma frequency and Fermi velocity", "method": {"name": "r²SCAN", "program": "The DFT code and BoltzTraP2 26.3.1", "known_error": "In our tests on 28 metals, its plasma frequencies missed the measured ones by 13% in the median and were mostly too high, most of all in the magnets Fe and FeSn, at 1.7 and 2.6 times the measured."}, "notes": ["BoltzTraP2 interpolated the bands from 512 irreducible k-points. The sums over the Fermi surface are at 300 K, without spin–orbit coupling. The plasma frequency is Drude's, unscreened. All electrons are taken to have one mean free path λ, which isn't calculated. Correlations that make electrons heavier are left out."], "structure": {"cell": {"a": 9.709, "b": 9.869, "c": 10.533}, "sites": [["Ca", "8l", 0, 0.295, 0.235], ["Ca", "8m", 0.196, 0, 0.1763], ["Ca", "8n", 0.2899, 0.3158, 0], ["Ni", "4g", 0, 0.1178, 0], ["Ni", "4i", 0, 0, 0.3914], ["Sn", "2b", 0, 0.5, 0.5], ["Sn", "2d", 0.5, 0, 0.5]], "relaxed_in": "r²SCAN", "starting_structure": "a calculated one from the Alexandria database"}, "values": {"plasma_frequency_eV": 1.91, "rms_fermi_velocity_1e5_m_per_s": 2.92, "resistivity_times_mean_free_path_1e-16_ohm_m2": 43.6, "lowest_plasma_frequency_eV": 1.43, "highest_plasma_frequency_eV": 2.57, "resistivity_times_mean_free_path_along_best_axis_1e-16_ohm_m2": 28.2, "resistivity_times_mean_free_path_along_worst_axis_1e-16_ohm_m2": 66.8}, "ground_state": {"method": "r²SCAN", "program": "dft", "energy_above_hull_meV_per_atom": 67, "magnetic_order": "none"}, "notes_on_the_results": {"notes": ["The plasma frequency is 2.57 eV along b, 1.52 along a and 1.43 along c, with a root mean square of 1.91. On their own k-mesh, these sums have 0.46 states per eV and atom at the Fermi level.", "The resistivity times λ is 28.2 × 10⁻¹⁶ Ω m² along b, 54.5 along a and 66.8 along c, with a harmonic mean of 43.6."]}, "run_times": {"this_property": ["r²SCAN single point with band energies, 7 runs (18 atoms, 96 k-points): from 23 s (bands at 38 k-points) to 2.0 min (bands at 320 k-points) on 16 vCPUs (Intel Xeon), summing to 8.1 min.", "BoltzTraP2, band interpolation and Boltzmann transport, 4 runs (18 atoms): from 2 s (8 bands, 38 irreducible k-points) to 3 s (9 bands, 512 irreducible k-points) on 4 vCPUs (AMD EPYC), summing to 9 s.", "Together these used 2.2 vCPU-hours."]}}